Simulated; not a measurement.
{"formula": "C6H9N5O4", "space_group": "P-1", "property": "refractive index and optical absorption", "method": {"name": "r²SCAN+rVV10 by independent particles, moved to HSE06's gap, without excitons, local fields, phonons or spin–orbit coupling", "program": "dft", "known_error": "In our tests on three crystals of molecules or rare-gas atoms the refractive index was 6 to 9% too high, partly because their relaxed cells are denser than the measured ones."}, "notes": ["Local fields, which are strong in a molecule or a molecular ion, would lower the index most along its bonds, and can halve the birefringence, though they hardly changed a carbonate's.", "The onsets rest on HSE06's gap, which is too narrow in such crystals, and leave out excitons, which lower a real edge and so take back much of that error, or reverse it. In our two tests, that gap lay 0.3 and 0.4 eV above the measured edge of absorption.", "Coordinates of k are in the reciprocal axes of the conventional cell.", "The remaining notes are on the crystal's structure and ground state.", "In a crystal of molecules, the gap in r²SCAN+rVV10 was typically 35 to 45% narrower than by G₀W₀ in our tests."], "values": {"refractive_index_at_long_wavelengths": 1.67, "electronic_permittivity": 2.8, "refractive_index_at_589_nm": 1.7, "refractive_index_at_589_nm_by_polarisation": {"at 54° from a": 1.51, "at 35° from c": 1.68, "at 46° from a": 1.89}, "birefringence_at_long_wavelengths": 0.344, "birefringence_at_589_nm": 0.374, "abbe_number": 37, "onset_of_direct_absorption_at_1_per_μm_eV": 5.37, "onset_above_band_gap_eV": 0.47, "onset_of_direct_absorption_at_10_per_μm_eV": 5.86, "direct_absorption_at_589_nm_per_μm": 0, "efficiency_of_an_ideal_solar_cell_0.5_μm_thick_by_direct_absorption_percent": 0.0}, "structure": {"cell": {"a": 5.596, "b": 7.714, "c": 10.833, "alpha": 75.04, "beta": 75.27, "gamma": 73.79}, "sites": [["C", "2i", 0.0176, 0.4626, 0.2146], ["C", "2i", 0.0456, 0.4093, 0.6951], ["C", "2i", 0.0563, 0.8262, 0.368], ["C", "2i", 0.2765, 0.2989, 0.5146], ["C", "2i", 0.2936, 0.8365, 0.9168], ["C", "2i", 0.4759, 0.1991, 0.0183], ["H", "2i", 0.0105, 0.3236, 0.2698], ["H", "2i", 0.067, 0.1717, 0.0404], ["H", "2i", 0.1247, 0.4931, 0.847], ["H", "2i", 0.2035, 0.4639, 0.1528], ["H", "2i", 0.1799, 0.0209, 0.4118], ["H", "2i", 0.2522, 0.7131, 0.2031], ["H", "2i", 0.3189, 0.9689, 0.2576], ["H", "2i", 0.4233, 0.6, 0.5927], ["H", "2i", 0.5189, 0.2225, 0.351], ["O", "2i", 0.0953, 0.7958, 1.0004], ["O", "2i", 0.2992, 0.125, 0.0882], ["O", "2i", 0.307, 0.8954, 0.7996], ["O", "2i", 0.4789, 0.2968, 0.907], ["N", "2i", 0.0995, 0.7126, 0.2826], ["N", "2i", 0.1332, 0.1791, 0.5288], ["N", "2i", 0.2116, 0.9355, 0.3478], ["N", "2i", 0.2354, 0.4186, 0.5955], ["N", "2i", 0.4693, 0.3086, 0.4146]], "relaxed_in": "r²SCAN+rVV10", "starting_structure": "a measured one from the Crystallography Open Database"}, "ground_state": {"method": "r²SCAN+rVV10", "program": "dft", "energy_above_hull_meV_per_atom": 95, "magnetic_order": "none"}, "notes_on_the_results": {"notes": ["Every transition is moved up by 1.24 eV, which makes the least direct gap 4.91 eV, as in HSE06. That is also its band gap, to within 0.02 eV.", "The transition across r²SCAN+rVV10's least direct gap, at the zone-boundary point k = (0.5, 0, 0.5), is forbidden or nearly so: its Kane energy 2|p|²/m is under 0.01 eV. The first transition at that point whose mean Kane energy is 1 eV or more lies 1.03 eV higher.", "Direct absorption that is under 1 per μm, but can still matter in a thick piece, begins at the least direct gap of 4.91 eV.", "Some polarisation reaches 1 per μm at 5.08 eV, and at 5.47 eV all of them do, a spread of 0.39 eV. The first polarisation lies at 27° from b and the last at 29° from a, 71° apart. In between, the strongest absorption falls back to 0.55 per μm, at 5.33 eV.", "Up to 12 eV, the mean ε₂, smoothed by 0.1 eV, has 5 peaks, of which the lowest in energy and the most prominent are 4.6 at 6.4 eV, 4.0 at 6.8 eV, 2.0 at 8.2 eV and 1.6 at 10.0 eV.", "The remaining notes are on the crystal's structure and ground state.", "Its volume ends 6% smaller than in the measured structure from which it began. The calculation leaves out thermal and zero-point expansion."]}, "run_times": {"this_property": ["HSE06 single point with band energies (48 atoms, 18 k-points, bands at 6 k-points): 36 s on 16 vCPUs (AMD EPYC).", "r²SCAN+rVV10 single point with independent-particle optics (48 atoms, 48 k-points, 12-point k-mesh for the optics, 191 bands, k·p interpolation between the k-points): 27 s on 16 vCPUs (AMD EPYC).", "r²SCAN+rVV10 single point with independent-particle optics (48 atoms, 48 k-points, 1 k-point for the optics, 70 empty bands): 21 s on 16 vCPUs (AMD EPYC).", "Together these used 22 vCPU-minutes."]}}